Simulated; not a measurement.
{"formula": "RhPd6Cu", "space_group": "P4/mmm", "property": "magnetic ground state among collinear orders", "method": {"name": "r²SCAN", "program": "dft", "known_error": "On metals with no moment on V to Ni or in an f shell in our tests, it told rightly whether a magnet has a net moment or is an antiferromagnet in 4 of 7, gave moments to 7 of 18 that have no magnetic order, and made weak magnets' moments several times too large. Its competing phases and elements may have used any of our builds. Put on one zero, their energies agreed within 0.13 meV per atom in nine of ten, but about one magnetic run in fifty ended in another state."}, "notes": ["The moments are spins alone, and a site's is that within a sphere whose radius is about 0.4 of its atom's shortest bond.", "A label such as Pd1 counts that element's sites, in the structure's order.", "r²SCAN can give a metal moments that are too large, or that the real one lacks, and can choose the wrong order."], "caution": "Some of these results are doubtful; see the notes after them.", "values": {"magnetic_order": "ferromagnetic", "kind_of_order_is_decided_in_this_method": true, "net_moment_μB_per_formula_unit": 3.4, "magnetisation_T": 0.34, "site_moments_μB": {"Rh": 1.25, "Pd1": 0.4, "Pd2": 0.32, "Pd3": 0.39}, "spin_polarisation_at_fermi_level_percent": -54, "list_of_orders": [{"order": "parallel spins", "energy_meV_per_magnetic_atom": 0}, {"order": "spins opposed in none of the Rh–Rh pairs at 3.87 Å and half at 7.72 Å", "energy_meV_per_magnetic_atom": 21}, {"order": "spins opposed in none of the Rh–Rh pairs at 3.87 Å and all at 7.72 Å", "energy_meV_per_magnetic_atom": 53}, {"order": "spins opposed in half of the Rh–Rh pairs at 3.87 Å and none at 7.72 Å (0.8 μB on Rh)", "energy_meV_per_magnetic_atom": 143}, {"order": "spins opposed in all of the Rh–Rh pairs at 3.87 Å and none at 7.72 Å (0.9 μB on Rh)", "energy_meV_per_magnetic_atom": 165}]}, "structure": {"cell": {"a": 3.872, "c": 7.723}, "sites": [["Rh", "1a", 0, 0, 0], ["Pd", "1c", 0.5, 0.5, 0], ["Pd", "1d", 0.5, 0.5, 0.5], ["Pd", "4i", 0, 0.5, 0.2533], ["Cu", "1b", 0, 0, 0.5]], "relaxed_in": "r²SCAN", "starting_structure": "a calculated one from the Alexandria database"}, "ground_state": {"method": "r²SCAN", "program": "dft", "energy_above_hull_meV_per_atom": 34}, "notes_on_the_results": {"notes": ["By their coarse meshes of k-points, the list's energies can be several meV off.", "The polarisation is averaged over about 0.1 eV, and is negative since it favours the minority spin.", "This is the lowest state found from nine collinear starts. The list's distances and energies, per Rh, are from rougher runs with fewer k-points, on the structure relaxed from parallel spins. With the two compared states relaxed and with the full k-points, the best other state of short period (spins opposed in none of the pairs at 3.87 Å and all at 7.72 Å) lies 64 meV per Rh higher. An order that turns over less often, as with two layers up and two down, or unevenly, as with one spin in four, lies closer to parallel spins, at +32 meV per Rh with the full k-points, but isn't counted as the best other state. The list leaves out further states, from +152 up.", "The ground state leaves out spin–orbit coupling, which is strong on Rh, and can change or remove the moments, and with them the order and any gap."]}}